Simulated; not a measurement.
{"formula": "NiRuTeO6", "space_group": "P-31c", "property": "electric field gradients and quadrupole couplings", "method": {"name": "r²SCAN+U (U = 2.4 eV on Ni)", "program": "our DFT code", "known_error": "In our tests on 74 crystals, none a known magnet or with a U, 83 quadrupole couplings lay typically 10% from the measured ones, but small ones can be far off, and in four salts with nearly degenerate d orbitals Fe's Mössbauer splittings were mostly 1.6 to 3 times too large."}, "notes": ["The gradients are for atoms at rest. Vzz is the tensor's principal value of largest size. A coupling is the size of eQVzz/h, for the isotope's tabulated quadrupole moment Q (Stone, IAEA, INDC(NDS)-0833, 2021).", "Spin–orbit coupling is left out, which can move the gradients at and beside Te. In our tests it moved some heavy elements' by next to nothing, and Bi's in Bi₂Se₃ by over half.", "The gradient at Ni is less sure than the known error says. In our repeats of gradients over 0.3 × 10²¹ V/m² that passed our other checks, our DFT code's and VASP's sizes differed by over a quarter at 17 of 48 sites of Ni and 12 of 44 of Ir, against 4% of all others.", "The gradients are those of the magnetic state, whose order, uneven filling of the orbitals or slight distortion can give a site a gradient or an asymmetry that the structure's symmetry forbids. Where it makes a site's atoms differ, the largest is given. An NQR line leaves out the hyperfine field of that order, which would split it.", "The remaining notes are on the crystal's structure and ground state.", "The magnetic orders were compared without spin–orbit coupling, which is strong on Ru, and can change which is lowest.", "r²SCAN+U can choose the wrong magnetic order, or give one to a crystal that really has none."], "caution": "Some of these results are doubtful; see the notes after them.", "values": {"sites": {"Ni": {"Vzz_1e21_V_per_m2": -0.48, "asymmetry": 0.0, "isotope": "61Ni", "quadrupole_coupling_size_MHz": 1.89, "highest_NQR_line_MHz": 0.943}, "Ru": {"Vzz_1e21_V_per_m2": 3.24, "asymmetry": 0.0, "isotope": "101Ru", "quadrupole_coupling_size_MHz": 36.1, "highest_NQR_line_MHz": 10.8}, "Te": {"Vzz_1e21_V_per_m2": 4.57, "asymmetry": 0.0}, "O": {"Vzz_1e21_V_per_m2": -11.3, "asymmetry": 0.64, "Vzz_axis": "at 85° to its shortest bond (to Te)", "isotope": "17O", "quadrupole_coupling_size_MHz": 6.98, "highest_NQR_line_MHz": 1.96}}}, "structure": {"cell": {"a": 5.115, "c": 8.743}, "sites": [["Ni", "2b", 0, 0, 0], ["Ru", "2c", "1/3", "2/3", 0.25], ["Te", "2d", "2/3", "1/3", 0.25], ["O", "12i", 0.0032, 0.3498, 0.6309]], "relaxed_in": "r²SCAN+U (U = 2.4 eV on Ni)", "starting_structure": "a calculated one from the Alexandria database"}, "ground_state": {"method": "r²SCAN+U", "program": "our DFT code", "energy_above_hull_meV_per_atom": 73, "magnetic_order": "ferrimagnetic"}, "notes_on_the_results": {"notes": ["By Löwdin's projections, O's p orbital along the axis of Vzz holds 1.84 electrons, and the two across it 1.58 each on average. These counts move charge from anions to cations, so they compare only between sites with like neighbours, and to about 0.03 electron. In our tests such counts followed large changes of a gradient, but not always those of about 10%.", "At Ni, Ru and Te, a coarser mesh of k-points may change the gradient by up to a quarter, or by 0.04 × 10²¹ V/m² where it is small.", "The remaining notes are on the crystal's structure and ground state.", "The Ru ions lie on a symmetry axis and, by a rough count from the net moment, may have their d level partly filled, and no run started from a Jahn–Teller distortion that alternates from ion to ion. So r²SCAN+U could have missed a gap that needs such a distortion, or an order of the orbitals or charges.", "The electrons with a U may settle in several states, and this is the lowest that a search found in this cell.", "The crystal comes out as a metal with its U, which suits insulators: a U favours moments, and an order of charges or orbitals that would open a gap can be missed."]}, "run_times": {"this_property": ["Our DFT code, r²SCAN+U single point with electric field gradients, 2 runs (18 atoms, spin-polarised): 29 s (600 k-points) and 53 s (1,029 k-points) on 16 vCPUs (AMD EPYC).", "Our DFT code, r²SCAN+U single point (18 atoms, 600 k-points, spin-polarised): 43 s on 16 vCPUs (AMD EPYC).", "Together these used 33 vCPU-minutes."]}}